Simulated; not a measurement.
{"formula": "BaSrCuGe", "space_group": "R3m", "property": "Bader charges", "method": {"name": "r²SCAN+rVV10, with Bader's analysis of the density", "program": "our DFT code", "known_error": "In our tests on over 100 crystals, our DFT code's and VASP's mean charges of an element differed by 0.01 e in the median, and by about 0.3 e at most, in perchlorates, where our DFT code's match a calculation with all the electrons."}, "notes": ["A Bader charge is not an oxidation state: in a salt it's usually smaller, and in an alloy it also counts how the atoms share the space.", "Our own script averages the atoms' charges, and gives any maximum of the density on a bond between two like atoms of a non-metal or metalloid to those atoms.", "Electrons between the atoms, as in an electride, count as an atom's unless the density has a maximum there."], "values": {"mean_charges_e": {"Ba": 0.93, "Sr": 0.81, "Cu": -0.49, "Ge": -1.25}, "mean_basin_volumes_Å3": {"Ba": 41.7, "Sr": 43.4, "Cu": 21.6, "Ge": 31.8}}, "structure": {"cell": {"a": 4.347, "c": 25.379}, "sites": [["Ba", "3a", 0, 0, 0], ["Sr", "3a", 0, 0, 0.1654], ["Cu", "3a", 0, 0, 0.7539], ["Ge", "3a", 0, 0, 0.4192]], "relaxed_in": "r²SCAN+rVV10", "starting_structure": "a calculated one from the Alexandria database"}, "ground_state": {"method": "r²SCAN+rVV10", "program": "our DFT code", "energy_above_hull_meV_per_atom": 113, "magnetic_order": "none"}, "run_times": {"this_property": ["Our DFT code, r²SCAN+rVV10 single point with Bader charges (4 atoms, 1,728 k-points): 41 s on 4 vCPUs (AMD EPYC)."]}}